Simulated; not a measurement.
{"formula": "V3Zn2N", "space_group": "P4_132", "property": "Bader charges", "method": {"name": "r²SCAN, with Bader's analysis of the density", "program": "our DFT code", "known_error": "In our tests on over 100 crystals, our DFT code's and VASP's mean charges of an element differed by 0.01 e in the median, and by about 0.3 e at most, in perchlorates, where our DFT code's match a calculation with all the electrons."}, "notes": ["A Bader charge is not an oxidation state: in a salt it's usually smaller, and in an alloy it also counts how the atoms share the space.", "Our own script averages the atoms' charges, and gives any maximum of the density on a bond between two like atoms of a non-metal or metalloid to those atoms.", "Electrons between the atoms, as in an electride, count as an atom's unless the density has a maximum there."], "structure": {"cell": {"a": 6.521}, "sites": [["V", "12d", 0.125, 0.2122, 0.4622], ["Zn", "8c", 0.0731, 0.0731, 0.0731], ["N", "4a", 0.375, 0.375, 0.375]], "relaxed_in": "r²SCAN", "starting_structure": "a calculated one from the Materials Project"}, "values": {"mean_charges_e": {"V": 0.96, "Zn": -0.56, "N": -1.75}, "mean_basin_volumes_Å3": {"V": 10.4, "Zn": 14.2, "N": 9.9}}, "ground_state": {"method": "r²SCAN", "program": "our DFT code", "energy_above_hull_meV_per_atom": 0, "magnetic_order": "none"}, "run_times": {"this_property": ["Our DFT code, r²SCAN single point with Bader charges (24 atoms, 500 k-points): 24 s on 16 vCPUs (AMD EPYC)."]}}